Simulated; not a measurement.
{"formula": "CsDyZnSe3", "space_group": "Cmcm", "property": "surface energy and band edges", "of": {"face": "(1 3 0)", "termination": "Zn, with Cs at 0.50 Å beneath it as cut"}, "method": {"name": "r²SCAN+rVV10 on a slab, with HSE06 for the band edges that are marked so", "program": "our DFT code", "known_error": "In our tests on ten faces, ionisation energies were on average 0.4 eV off in HSE06 and 0.8 in r²SCAN, and up to 1.1 and 1.7 too low (MgO), and seven faces' affinities 0.3 and 0.4 eV off on average, and up to 0.9 and 1.2; the surface energy is untested."}, "notes": ["The cut breaks 5.5 Cs–Se (3.60 to 3.67 Å), 3.7 Dy–Se (2.86 Å) and 1.8 Zn–Se (2.55 Å) bonds per nm², for the two new faces together.", "The band edges leave out the 4f levels of Dy, which may really lie in the gap and set the ionisation energy or the affinity.", "The slab is bare and stoichiometric. A learned potential (PET-OMat) chose its cut and starting positions, from which r²SCAN+rVV10 relaxed it, with its middle held. A reconstruction may have been missed.", "The remaining notes are on the crystal's structure and ground state.", "Dy is calculated as trivalent, with its 4f electrons held in the core, so their moment and levels are left out. Its PAW file is pslibrary's, regenerated with an added f projector that was set by agreement with VASP.", "The gap in r²SCAN+rVV10 is usually too narrow, but the 4f levels that are left out, above all Pr's and Tb's, can really lie inside a wide gap, and make the real one narrower still."], "values": {"surface_energy_J_per_m2": 0.44, "ionisation_energy_eV": 4.96, "electron_affinity_eV": 2.44, "ionisation_energy_hse06_eV": 5.22, "electron_affinity_hse06_eV": 2.21, "gap_at_face_eV": 2.52, "tensile_surface_stress_averaged_over_directions_N_per_m": 0.3, "outer_atoms_move_out_from_slab_middle_A": {"Zn": -0.48}}, "structure": {"cell": {"a": 4.119, "b": 15.79, "c": 10.877}, "sites": [["Cs", "4c", 0, 0.259, 0.25], ["Dy", "4a", 0, 0, 0], ["Zn", "4c", 0, 0.5407, 0.25], ["Se", "4c", 0, 0.9459, 0.25], ["Se", "8f", 0, 0.3809, 0.5582]], "relaxed_in": "r²SCAN+rVV10", "starting_structure": "a measured one from the Crystallography Open Database", "slab": {"atoms": 72, "thickness_A": 19.5, "surface_cell": {"a": 10.03, "b": 10.88, "gamma": 90.0}}}, "ground_state": {"method": "r²SCAN+rVV10", "program": "our DFT code", "energy_above_hull_meV_per_atom": 0, "magnetic_order_without_4f_moments": "none"}, "run_times": {"this_property": ["The learned potential PET-OMat, first guess at the structure, which DFT may not use (12 atoms): 6 s on 4 vCPUs (AMD EPYC).", "The learned potential PET-OMat, screening and relaxations of candidate slabs, 3 runs (at most 128 atoms): from 43 s (1 face) to 5.0 min (14 faces) on 16 vCPUs, summing to 6.5 min.", "Our DFT code, r²SCAN+rVV10 relaxation in a fixed cell, 8 runs (cell with vacuum): from 19 s (24 atoms, 8 k-points, 6 steps) to 1.9 min (72 atoms, 4 k-points, 5 steps) on 16 vCPUs, summing to 7.0 min.", "Our DFT code, r²SCAN+rVV10 single point, 7 runs: from 22 s (12 atoms, 40 k-points) to 81 s (24 atoms, 10 k-points, cell with vacuum) on 4 vCPUs (Intel Xeon), summing to 5.2 min.", "Our DFT code, r²SCAN+rVV10 single point, 8 runs (cell with vacuum): from 24 s (36 atoms, 10 k-points) to 2.5 min (72 atoms, 4 k-points) on 16 vCPUs (Intel Xeon), summing to 6.5 min.", "Our DFT code, r²SCAN+rVV10 single point with band energies, 4 runs (cell with vacuum): from 77 s (36 atoms, 10 k-points, bands at 21 k-points) to 3.6 min (60 atoms, 10 k-points, bands at 15 k-points) on 16 vCPUs (Intel Xeon), summing to 9.7 min.", "Our DFT code, r²SCAN+rVV10 single point with band energies, 2 runs (12 atoms, bands at 1 k-point): 20 s (24 k-points) and 26 s (48 k-points) on 4 vCPUs (Intel Xeon).", "Our DFT code, HSE06 single point with band energies (12 atoms, 48 k-points, bands at 1 k-point): 2.6 min on 16 vCPUs (AMD EPYC).", "Our DFT code, HSE06 single point, 3 runs (cell with vacuum): from 11 min (24 atoms, 6 k-points) to 76 min (36 atoms, 3 k-points) on 16 vCPUs (Intel Xeon), summing to 99 min.", "Our DFT code, HSE06 single point (48 atoms, 4 k-points, cell with vacuum): 4.3 h on 32 vCPUs (Intel Xeon).", "Together these used 172 vCPU-hours.", "These runs were for 4 cuts of its faces together."]}}